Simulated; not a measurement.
{"formula": "La3NbO7", "space_group": "C222_1", "property": "Pockels effect", "method": {"name": "r²SCAN perturbation theory for χ⁽²⁾, the Raman tensors, the Born charges and the vibrations at Γ, in a clamped cell at 0 K and at low optical frequency", "program": "The DFT code, with our own scripts for combining those by Veithen, Gonze and Ghosez's formula", "known_error": "In our tests of χ⁽²⁾, from which the electrons' part follows, on 17 crystals with gaps over 1.5 eV in r²SCAN, a main entry was typically 15% from the one measured with infrared light and at worst 3 times it, in NaNO₂, and small entries were far rougher."}, "notes": ["The electrons' response keeps r²SCAN's own gap, which is about 3.5 eV on its k-mesh, though a mesh can miss the band edges. The electrons' part of r doesn't rest on the vibrations, and is given for its own best directions.", "The remaining notes are on the crystal's structure and ground state.", "In a wide-gap oxide of Ti, V, Nb, Ta, Mo or W, the gap in r²SCAN is typically 0 to 15% below the measured edge of absorption, by our tests."], "values": {"largest_r_pm_per_V": null, "largest_n3r_pm_per_V": null, "largest_n3r_over_the_permittivity_along_the_field_pm_per_V": null, "largest_electrons_part_pm_per_V": 0.01, "refractive_indices_for_light_polarised": {"along a": 2.143, "along b": 2.153, "along c": 2.134}}, "structure": {"cell": {"a": 7.774, "b": 11.052, "c": 7.824}, "sites": [["La", "4a", 0.0198, 0, 0], ["La", "8c", 0.2339, 0.2672, 0.7556], ["Nb", "4a", 0.5009, 0, 0], ["O", "4b", 0, 0.1285, 0.25], ["O", "4b", 0, 0.552, 0.25], ["O", "4b", 0, 0.8655, 0.25], ["O", "8c", 0.1779, 0.3772, 0.0333], ["O", "8c", 0.1963, 0.38, 0.478]], "relaxed_in": "r²SCAN", "starting_structure": "a calculated one from the Alexandria database"}, "ground_state": {"method": "r²SCAN", "program": "dft", "energy_above_hull_meV_per_atom": 8, "magnetic_order": "none"}, "notes_on_the_results": {"notes": ["No r is given. A vibration at Γ is imaginary, at 64i cm⁻¹, so in r²SCAN the crystal would distort, unless zero-point motion or heat holds it. The ions' response is given only at a minimum. That vibration's kinetic energy is 84% Nb. Moving the atoms along the vibration at 64i cm⁻¹ would lower the space group to P2_1.", "The remaining notes are on the crystal's structure and ground state.", "The crystal lies 8 meV per atom above another structure of this formula, a measured one (COD 1001651) in space group Pnma."]}, "run_times": {"this_property": ["r²SCAN DFPT Raman tensors and χ⁽²⁾ with their ground state (22 atoms, 18 k-points, 100-point k-mesh for the density and further k-points of its own for the field's response): 8.1 min on 16 vCPUs (AMD EPYC).", "r²SCAN DFPT Γ-point phonons, permittivity and Born charges with their ground state (22 atoms, 36 k-points, further k-points of its own for the field's response): 70 s on 16 vCPUs (AMD EPYC).", "Together these used 2.5 vCPU-hours."]}}